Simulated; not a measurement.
{"material": "amorphous SiO₂/largely crystalline HfO₂ with an oxide layer of 75% Ba and 25% Sr", "family": "dipole layers between amorphous silica and largely crystalline hafnia", "design": {"dopant": "Sr", "codopant": "Ba", "share": 75}, "added_cations_1e14_per_cm2": {"Ba": 5.44, "Sr": 1.81}, "method": "Learned potentials made this structure. NEP89 quenched the two films, and PET-MAD relaxed them, and then, with every mass set to 25 u, melted the middle of the stack at 5000 K, held it at 3200 K for 4.5 ps, cooled it to 1400 K in 9 ps and then to 100 K, and relaxed it. r²SCAN at 500 eV (PAW, Γ point, dipole correction) then relaxed it for up to 12 steps, towards 0.12 eV/Å. Atoms tagged 0 stayed where the potentials put them, and those tagged 2 moved as one body. The undoped stacks' and crystalline oxides' values were calculated beforehand in the DFT code, with the same PAW files. A threshold shift is the vacuum step of a blank, which is the same stack with a layer of HfO₂, less this stack's.", "check_against_measurements": "This method missed its check: for six elements, differences between mean shifts were 0.32 V off, where 0.25 was allowed and predicting no change gives 0.44. That supports a large change's direction, and not its size. The other quantities are unchecked. No measured shift was compared for Ba. Measured with Sr alone, in other stacks: the most negative of five caps of unknown dose (Kirsch et al., Applied Physics Letters, 2008), whose shifts were 0.25 to 0.6 V in size (Sivasubramani et al., VLSI Symposium 2007).", "limits": "There is no silicon channel, gate metal or fixed charge, and the layer was put at the interface by hand. The potentials have no explicit long-range electrostatics. PET-MAD's energies favour large dipoles more than r²SCAN's do, so it probably exaggerates differences between layers. The slab's free faces can set its gap. The melt's height is fixed by an assumed volume for each oxide, which the added thickness mostly repeats.", "note": "This is one small glass. Its step scatters from glass to glass by 0.6 to 1.2 V, depending on the layer, so only the mean of many is a prediction. A state's shares are as the DFT code divides it among the atoms, and another division would give other shares.", "zero_of_the_shifts": "The blank only adds HfO₂ to HfO₂, which should shift nothing, yet its vacuum step lies 0.26 ± 0.05 V from that of the stack with no layer, for an unknown cause. So the zero of these shifts is unsure by about that much, and those from the blank were mostly more negative than the measured ones.", "threshold_shift_of_all_cells_V": {"mean": -1.369, "standard_error": 0.078, "cells": 128, "mean_from_the_stack_with_no_layer": -1.104}, "r2SCAN": {"vacuum_step_hafnia_less_silica_eV": 0.311, "slab_gap_eV": 3.407, "highest_filled_state_shares": {"Si": 0.0, "O": 0.94, "Hf": 0.06, "Ba": 0.0, "Sr": 0.0}, "lowest_empty_state_shares": {"Si": 0.16, "O": 0.68, "Hf": 0.03, "Ba": 0.11, "Sr": 0.02}, "threshold_shift_V": -1.471, "largest_force_left_eV_per_angstrom": 0.067, "dopants": {"Ba": {"effective_coordination_number": 6.55, "oxygen_bond_angstrom": 2.805, "share_of_its_oxygens_on_Si": 0.68, "share_of_its_oxygens_on_Hf": 0.47}, "Sr": {"effective_coordination_number": 5.22, "oxygen_bond_angstrom": 2.526, "share_of_its_oxygens_on_Si": 0.62, "share_of_its_oxygens_on_Hf": 0.54}}, "Si_O_Si_bridges": 40, "oxygens_on_one_Si": 16, "O_O_bonds": 0}, "structure_from_the_learned_potentials": {"cell_angstrom": [10.5, 10.5, 30.0], "elements": "Si Si O O Si O Si O Si Si O O O O O O Si O O Si O O Si O O O O O Si O O O O Si O O Si Si O O Si O Si Si O O Si Si O O O O O O Si O O O O O O O Si O O Si O Si Si O O Si O O O O O O Hf O Hf O O O Hf O O O O O O O Hf O O Hf O O O Hf O Hf Hf Hf Hf O Hf O Hf Hf O Hf O O O O O Hf O O Hf Hf O O Hf Hf O O O O O O O O O Hf Hf O O O Hf O Hf Hf O O Ba Ba O Ba O O Sr O Ba Sr O O Ba Ba", "tags": "0101000011100001110111100100111111100110000111000101011000111001111011102221111221112111112212221111212212212112212121122121211112111222112111121111111111111111", "positions_angstrom": [[4.026, 0.804, 6.227], [6.267, 3.742, 14.913], [7.85, 9.579, 5.38], [5.797, 4.45, 19.702], [6.425, 9.243, 6.138], [7.815, 1.216, 8.594], [9.622, 6.257, 6.056], [5.628, 2.714, 8.874], [4.59, 8.041, 10.702], [2.699, 2.591, 10.627], [1.421, 5.492, 11.797], [0.784, 2.546, 5.536], [5.471, 4.987, 5.587], [0.204, 5.222, 5.355], [9.85, 6.064, 7.674], [5.126, 7.657, 9.21], [6.87, 2.016, 9.756], [1.632, 10.078, 9.673], [6.724, 6.075, 7.648], [6.286, 6.5, 9.112], [10.29, 4.601, 9.882], [3.525, 3.96, 10.252], [0.313, 4.327, 11.414], [9.876, 7.841, 5.709], [8.093, 5.905, 5.546], [3.548, 1.748, 11.622], [2.8, 4.302, 5.475], [1.184, 4.244, 7.548], [7.376, 6.366, 16.125], [8.172, 9.44, 9.985], [1.63, 6.245, 9.238], [2.253, 2.045, 9.196], [10.289, 1.089, 13.938], [4.732, 4.019, 9.155], [5.697, 5.166, 9.824], [3.598, 0.368, 7.76], [8.024, 10.09, 8.504], [2.027, 6.597, 10.774], [6.521, 0.962, 10.91], [4.524, 2.376, 6.07], [1.084, 0.961, 5.839], [5.212, 10.276, 5.754], [9.383, 9.387, 5.95], [7.588, 8.32, 11.038], [8.979, 6.621, 16.269], [2.51, 1.343, 14.21], [1.238, 4.073, 5.936], [2.177, 0.593, 8.549], [4.113, 4.438, 7.728], [8.59, 0.894, 16.69], [6.049, 7.687, 5.74], [3.647, 9.323, 11.054], [2.629, 0.649, 5.358], [7.513, 6.917, 10.123], [7.111, 1.018, 16.091], [6.734, 9.429, 7.74], [9.28, 9.691, 7.556], [1.032, 0.646, 7.426], [7.809, 3.137, 10.411], [1.269, 2.988, 11.377], [1.351, 8.004, 11.184], [10.432, 10.447, 5.257], [4.257, 4.004, 6.17], [7.143, 2.332, 15.029], [6.722, 7.502, 15.138], [2.006, 9.472, 11.118], [1.393, 10.318, 12.324], [0.467, 5.274, 8.568], [1.256, 0.404, 13.91], [1.174, 6.77, 16.074], [5.961, 8.404, 11.515], [6.55, 6.152, 6.053], [5.534, 9.8, 23.931], [7.999, 8.381, 22.588], [2.984, 9.924, 24.044], [3.796, 6.958, 16.24], [0.897, 5.026, 17.903], [0.289, 1.228, 22.04], [0.523, 4.497, 19.813], [0.007, 9.952, 24.087], [9.835, 1.378, 23.734], [1.173, 9.624, 14.956], [0.301, 8.19, 22.078], [9.488, 5.756, 19.337], [9.602, 4.715, 23.601], [3.48, 9.285, 17.638], [9.561, 3.2, 19.773], [6.142, 9.383, 17.936], [3.747, 4.671, 18.299], [0.315, 4.804, 21.896], [3.095, 6.582, 23.972], [8.023, 4.529, 22.417], [5.782, 0.539, 19.157], [0.599, 3.04, 23.881], [8.468, 6.407, 24.062], [6.755, 9.986, 22.361], [4.224, 1.99, 18.793], [4.089, 10.216, 19.982], [4.569, 7.318, 19.519], [10.251, 6.912, 17.83], [5.563, 1.325, 22.125], [2.898, 8.552, 19.485], [4.238, 8.264, 23.482], [1.928, 3.036, 22.355], [5.346, 8.526, 16.265], [2.751, 8.291, 22.068], [1.64, 9.987, 22.438], [2.104, 6.364, 20.211], [4.29, 1.078, 23.735], [5.574, 3.401, 18.029], [3.955, 9.353, 15.127], [9.66, 8.056, 23.639], [0.408, 6.467, 23.943], [5.525, 8.295, 21.898], [2.829, 4.829, 22.127], [6.897, 2.182, 19.433], [5.816, 1.768, 24.743], [4.131, 5.529, 20.145], [6.568, 6.767, 17.499], [8.686, 2.987, 24.443], [6.964, 6.356, 22.544], [7.878, 4.386, 19.657], [8.074, 0.897, 23.013], [5.262, 5.254, 21.911], [4.358, 4.965, 23.636], [2.567, 5.324, 16.768], [5.897, 1.402, 17.124], [3.628, 6.77, 11.107], [1.516, 1.235, 18.148], [3.515, 3.042, 23.805], [7.1, 9.857, 20.268], [7.314, 6.404, 20.486], [1.964, 3.088, 20.322], [5.587, 6.794, 23.918], [2.768, 1.173, 22.213], [1.722, 6.491, 22.374], [2.597, 1.225, 19.731], [7.516, 4.133, 17.76], [6.047, 4.32, 24.423], [1.597, 9.985, 20.349], [2.323, 8.45, 16.187], [5.772, 3.877, 13.398], [7.028, 7.957, 19.222], [6.876, 2.834, 23.503], [7.314, 4.961, 15.248], [8.861, 8.269, 18.535], [3.193, 3.838, 13.422], [8.975, 9.008, 14.735], [1.285, 8.223, 18.135], [9.571, 0.466, 19.234], [5.046, 3.736, 15.987], [6.612, 10.202, 15.271], [7.439, 4.885, 11.894], [9.674, 4.11, 12.476], [9.875, 3.129, 15.819], [3.269, 1.354, 16.462], [2.127, 3.828, 15.664], [8.463, 8.31, 12.331], [5.129, 0.334, 12.948], [9.318, 1.314, 11.548]]}, "structure_after_r2SCAN": {"cell_angstrom": [10.5, 10.5, 30.0], "elements": "Si Si O O Si O Si O Si Si O O O O O O Si O O Si O O Si O O O O O Si O O O O Si O O Si Si O O Si O Si Si O O Si Si O O O O O O Si O O O O O O O Si O O Si O Si Si O O Si O O O O O O Hf O Hf O O O Hf O O O O O O O Hf O O Hf O O O Hf O Hf Hf Hf Hf O Hf O Hf Hf O Hf O O O O O Hf O O Hf Hf O O Hf Hf O O O O O O O O O Hf Hf O O O Hf O Hf Hf O O Ba Ba O Ba O O Sr O Ba Sr O O Ba Ba", "tags": "0101000011100001110111100100111111100110000111000101011000111001111011102221111221112111112212221111212212212112212121122121211112111222112111121111111111111111", "positions_angstrom": [[4.026, 0.804, 6.227], [6.464, 3.581, 14.808], [7.85, 9.579, 5.38], [6.078, 4.371, 19.584], [6.425, 9.243, 6.138], [7.815, 1.216, 8.594], [9.622, 6.257, 6.056], [5.628, 2.714, 8.874], [4.612, 8.02, 10.702], [2.698, 2.563, 10.591], [1.436, 5.479, 11.784], [0.784, 2.546, 5.536], [5.471, 4.987, 5.587], [0.204, 5.222, 5.355], [9.85, 6.064, 7.674], [5.138, 7.653, 9.202], [6.896, 2.035, 9.752], [1.667, 10.066, 9.665], [6.724, 6.075, 7.648], [6.293, 6.494, 9.115], [10.31, 4.586, 9.879], [3.526, 3.943, 10.249], [0.344, 4.301, 11.404], [9.876, 7.841, 5.709], [8.093, 5.905, 5.546], [3.564, 1.666, 11.512], [2.8, 4.302, 5.475], [1.184, 4.244, 7.548], [7.574, 6.223, 16.046], [8.168, 9.432, 9.977], [1.632, 6.246, 9.229], [2.218, 2.064, 9.154], [10.466, 1.121, 13.996], [4.734, 4.014, 9.157], [5.69, 5.167, 9.823], [3.598, 0.368, 7.76], [8.024, 10.09, 8.504], [2.041, 6.587, 10.768], [6.567, 0.99, 10.921], [4.524, 2.376, 6.07], [1.084, 0.961, 5.839], [5.212, 10.276, 5.754], [9.383, 9.387, 5.95], [7.616, 8.302, 11.026], [9.187, 6.41, 16.198], [2.708, 1.297, 14.122], [1.238, 4.073, 5.936], [2.177, 0.593, 8.549], [4.113, 4.438, 7.728], [8.815, 0.756, 16.623], [6.049, 7.687, 5.74], [3.676, 9.301, 11.045], [2.629, 0.649, 5.358], [7.535, 6.908, 10.098], [7.353, 0.892, 15.994], [6.734, 9.429, 7.74], [9.28, 9.691, 7.556], [1.032, 0.646, 7.426], [7.831, 3.17, 10.384], [1.297, 2.967, 11.377], [1.381, 7.999, 11.176], [10.432, 10.447, 5.257], [4.257, 4.004, 6.17], [7.393, 2.205, 14.924], [6.959, 7.384, 15.062], [2.038, 9.468, 11.113], [1.429, 10.296, 12.325], [0.467, 5.274, 8.568], [1.404, 0.4, 13.906], [1.379, 6.707, 15.972], [5.989, 8.366, 11.51], [6.55, 6.152, 6.053], [5.82, 9.704, 23.833], [8.286, 8.285, 22.491], [3.271, 9.828, 23.946], [4.014, 6.854, 16.069], [1.15, 4.941, 17.815], [0.579, 1.14, 21.939], [0.787, 4.393, 19.727], [0.294, 9.856, 23.99], [10.122, 1.281, 23.637], [1.379, 9.618, 14.948], [0.584, 8.084, 21.978], [9.752, 5.643, 19.255], [9.889, 4.619, 23.504], [3.773, 9.092, 17.545], [9.843, 3.081, 19.643], [6.401, 9.279, 17.828], [4.016, 4.579, 18.19], [0.6, 4.701, 21.794], [3.382, 6.485, 23.874], [8.31, 4.433, 22.32], [6.052, 0.436, 19.051], [0.886, 2.944, 23.783], [8.755, 6.311, 23.964], [7.042, 9.889, 22.264], [4.488, 1.895, 18.714], [4.356, 10.104, 19.863], [4.853, 7.196, 19.442], [10.472, 6.806, 17.742], [5.85, 1.229, 22.028], [3.158, 8.422, 19.41], [4.525, 8.167, 23.385], [2.215, 2.94, 22.258], [5.564, 8.442, 16.17], [3.038, 8.194, 21.971], [1.927, 9.891, 22.34], [2.389, 6.276, 20.111], [4.577, 0.981, 23.637], [5.826, 3.298, 17.942], [4.163, 9.287, 15.039], [9.947, 7.96, 23.542], [0.695, 6.371, 23.846], [5.802, 8.2, 21.796], [3.116, 4.732, 22.03], [7.155, 2.102, 19.329], [6.103, 1.671, 24.645], [4.398, 5.408, 20.06], [6.775, 6.635, 17.417], [8.973, 2.891, 24.346], [7.251, 6.259, 22.447], [8.144, 4.267, 19.556], [8.361, 0.801, 22.916], [5.551, 5.144, 21.809], [4.645, 4.868, 23.539], [2.805, 5.253, 16.69], [6.151, 1.29, 17.029], [3.646, 6.748, 11.098], [1.79, 1.135, 18.074], [3.801, 2.945, 23.708], [7.364, 9.756, 20.161], [7.598, 6.301, 20.382], [2.252, 3.002, 20.22], [5.874, 6.697, 23.821], [3.055, 1.076, 22.116], [2.009, 6.395, 22.276], [2.873, 1.122, 19.656], [7.792, 4.021, 17.638], [6.333, 4.224, 24.325], [1.87, 9.879, 20.254], [2.545, 8.365, 16.106], [5.926, 3.67, 13.302], [7.234, 7.848, 19.143], [7.162, 2.738, 23.406], [7.454, 4.85, 15.114], [9.072, 8.14, 18.408], [3.342, 3.8, 13.345], [9.211, 8.859, 14.728], [1.534, 8.107, 18.062], [9.854, 0.304, 19.165], [5.263, 3.552, 15.895], [6.844, 10.091, 15.162], [7.499, 4.912, 11.899], [9.696, 4.081, 12.455], [10.027, 3.108, 15.94], [3.476, 1.33, 16.375], [2.369, 3.757, 15.599], [8.509, 8.268, 12.303], [5.158, 0.31, 12.945], [9.243, 1.357, 11.745]]}, "run_times": ["melt and quench of 2 cells with the learned potential PET-MAD, 64 runs (160 atoms): 3,698 to 8,943 s each on 4 vCPUs (AMD EPYC, Intel Xeon).", "r²SCAN relaxation, 128 runs (160 atoms): 133 to 767 s each on 16 vCPUs (AMD EPYC, Intel Xeon).", "HSE06 single point, 4 runs (160 atoms): 456 to 1,087 s each on 16 vCPUs (AMD EPYC, Intel Xeon)."]}